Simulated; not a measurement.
{"formula": "MgScGaS4", "space_group": "Pnma", "property": "core-level shift in X-ray photoemission", "of": {"line": "Mg 2p", "reference": "magnesium, in space group 194"}, "method": {"name": "r²SCAN without spin–orbit coupling, with a core electron taken out of one atom in a supercell of 56 atoms, and the valence electrons relaxed (ΔSCF). Our own script subtracts the reference crystal's result", "program": "VASP 6.6.1, with our DFT code and pydefect 0.10.1 for a charged supercell's images", "known_error": "In our tests on 31 lines of mostly covalent crystals with a gap and no oxygen or halogen, it missed the measured shifts by 0.3 eV on average, usually too high, and by about 0.9 in diamond, AlN and ZnS, while in ionic oxides most shifts were about 1 eV too high."}, "notes": ["The hole leaves the supercell charged. The screening part includes a correction of +0.33 eV for its periodic images, with the electrons' permittivity of 5.1 to 6.1 that our DFT code gives in r²SCAN.", "Counted from the valence band's top, as the known error's measurements of such crystals are too, a shift tells as much of that top as of the atom's charge. Counted from the Fermi level, as most spectra are, the line would lie higher by up to that top's real distance from the conduction band. The top is r²SCAN's, whose error differs between kinds of state, so a small shift between two crystals with unlike tops may be the functional's.", "A positive shift is a higher binding energy than the reference's. The initial-state part is from the level's depth in the ground state, and the screening part is positive where the hole is screened less well than in the reference. Satellites, vibrations and surfaces are left out.", "The level's depth is from the crystal's own cell, and the screening part from two runs of the supercell with the same settings, with the hole and without. There the hole's atom is a species of its own, and the others may have softer PAW files.", "The reference was calculated at its measured structure.", "The remaining notes are on the crystal's structure and ground state.", "The gap in r²SCAN is typically 20 to 30% too narrow, by our tests."], "values": {"binding_energy_from_the_valence_band_top_eV": 49.71, "binding_energy_shift_eV": 0.21, "initial_state_part_eV": -1.24, "screening_part_eV": 1.45, "counted_from": "the valence band's top", "reference_counted_from": "the Fermi level"}, "structure": {"cell": {"a": 12.864, "b": 7.454, "c": 6.085}, "sites": [["Mg", "4c", 0.234, 0.25, 0.4941], ["Sc", "4a", 0, 0, 0], ["Ga", "4c", 0.4098, 0.25, 0.9093], ["S", "4c", 0.0731, 0.25, 0.7494], ["S", "4c", 0.4095, 0.25, 0.2781], ["S", "8d", 0.1657, 0.5101, 0.2437]], "relaxed_in": "r²SCAN", "starting_structure": "a calculated one from the Open Quantum Materials Database"}, "ground_state": {"method": "r²SCAN", "program": "our DFT code", "energy_above_hull_meV_per_atom": 0, "magnetic_order": "none"}, "run_times": {"this_property": ["Our DFT code, r²SCAN DFPT permittivity and Born charges with their ground state (28 atoms, 36 k-points, further k-points of its own for the field's response): 69 s on 16 vCPUs (AMD EPYC).", "pydefect, image-charge correction: 1 s on 4 vCPUs (AMD EPYC).", "Its runs, timed or not, include those on its reference."]}}